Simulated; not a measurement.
{"formula": "BaAg(SeO3)2", "space_group": "C2/c", "property": "relaxed structure and formation energy", "method": {"name": "r²SCAN", "program": "dft", "known_error": "On oxides and halides in our tests, it missed measured formation enthalpies by 0.07 eV per atom and volumes by 1% on average. Its competing phases and elements may have used any of our builds. Put on one zero, their energies agreed within 0.13 meV per atom in nine of ten, but about one magnetic run in fifty ended in another state."}, "notes": ["The hull is built from a list of measured and predicted phases of these elements, in the same method. Most of those were relaxed by a learned potential and then loosely by DFT, which in a few left the potential's cell as it was.", "In our tests the cohesive energies of 22 transition metals missed by 0.4 eV per atom on average, and a compound carries its elements' errors in proportion.", "A label such as O1 counts that element's sites, in the structure's order.", "The formation energy is relative to fcc Ag, bcc Ba, trigonal Se and O₂ molecules.", "Our list of phases has no other structure of this formula, so none was compared.", "Its gap is called direct or indirect in the zone of the magnetic cell, which is twice as large as the crystal's primitive cell and folds its bands.", "r²SCAN can choose the wrong magnetic order, or give one to a crystal that really has none."], "caution": "Some of these results are doubtful; see the notes after them.", "structure": {"cell": {"a": 8.033, "b": 5.424, "c": 16.262, "beta": 90.53}, "sites": [["Ag", "4a", 0, 0, 0], ["Ba", "4e", 0, 0.03, 0.25], ["Se", "8f", 0.1253, 0.4959, 0.0993], ["O", "8f", 0.0113, 0.2366, 0.6041], ["O", "8f", 0.034, 0.2834, 0.4097], ["O", "8f", 0.1773, 0.4618, 0.1986]], "relaxed_in": "r²SCAN", "before_relaxation": {"source": "a calculated one from the Open Quantum Materials Database", "space_group": "C2/c", "cell": {"a": 7.982, "b": 5.425, "c": 15.696, "beta": 90.25}, "sites": [["Ag", "4a", 0, 0, 0], ["Ba", "4e", 0, 0.0386, 0.25], ["Se", "8f", 0.1293, 0.4913, 0.0964], ["O", "8f", 0.024, 0.2304, 0.6077], ["O", "8f", 0.0471, 0.3, 0.4136], ["O", "8f", 0.1851, 0.4383, 0.1989]]}}, "values": {"formation_energy_eV_per_atom": -1.306, "energy_above_hull_meV_per_atom": 61, "cohesive_energy_eV_per_atom": 4.01, "band_gap_eV": 0.88, "gap_is_direct": false, "least_direct_gap_eV": 0.93, "density_g_per_cm3": 4.68, "volume_Å3_per_atom": 17.71, "magnetic_order": "antiferromagnetic", "kind_of_order_is_decided_in_this_method": true, "net_moment_μB_per_formula_unit": 0.0, "dimensions_of_bonding": 3, "is_polar": false, "nearest_neighbours_Å": {"Se–O": 1.67, "Ag–O": 2.13, "Ba–O": 2.74}, "neighbours": {"Ag": "4 O (2 at 2.13 and 2 at 2.14 Å) [AgO₄ square, angles 84 to 96°]", "Ba": "8 O at 2.74 to 2.95 Å [2 more O at 3.50 Å]", "Se": "3 O (1 at 1.67, 1 at 1.72 and 1 at 1.73 Å) [SeO₃ trigonal pyramid]", "O1": "1 Se at 1.72 Å, 1 Ag at 2.13 Å (Se–O–Ag 120°) and 1 Ba at 2.78 Å", "O2": "1 Se at 1.73 Å, 1 Ag at 2.14 Å (Se–O–Ag 116°) and 1 Ba at 2.95 Å", "O3": "1 Se at 1.67 Å and 2 Ba at 2.74 and 2.87 Å"}, "lowest_mixture_of_other_formulas": [{"formula": "BaSe2O5", "space_group": "P2_1/c", "share_of_atoms": 0.4, "formation_energy_eV_per_atom": -1.591, "structure_is_from": "the Materials Project"}, {"formula": "Ag2SeO3", "space_group": "P2_1/c", "share_of_atoms": 0.3, "formation_energy_eV_per_atom": -0.561, "structure_is_from": "the Materials Project"}, {"formula": "BaSeO4", "space_group": "Pnma", "share_of_atoms": 0.3, "formation_energy_eV_per_atom": -1.875, "structure_is_from": "the Materials Project"}], "energy_above_that_mixture_meV_per_atom": 61}, "notes_on_the_results": {"notes": ["DFT reaches this structure both by itself and after a learned potential has taken the relaxation's first steps. No distortion of lower symmetry was looked for, except any that an order of spins or orbitals brings, so the crystal may be unstable against one.", "Through its 4 O, Ag shares edges with 2 Ba, and corners with 4 Se. Through its 8 O, Ba shares edges with 2 Ag and 2 Se, and corners with 4 Ba and 4 Se. Through its 3 O, Se shares an edge with 1 Ba, and corners with 2 Ag and 2 Ba.", "Without a U, the gap in r²SCAN of a compound with moments on an open d shell can be several times too narrow."]}, "run_times": {"relaxation_and_ground_state": ["The learned potential PET-MAD, first guess at the structure, which DFT may not use (20 atoms): 11 s on 4 vCPUs (Intel Xeon).", "r²SCAN single point, 3 runs (20 atoms): from 17 s (48 k-points, light settings) to 20 s (24 k-points, spin-polarised) on 4 vCPUs (AMD EPYC), summing to 55 s.", "r²SCAN single point, 24 runs (spin-polarised): from 9 s (20 atoms, 48 k-points, light settings) to 69 s (80 atoms, 30 k-points) on 16 vCPUs, summing to 10 min.", "r²SCAN relaxation, 4 runs (spin-polarised): from 16 s (20 atoms, 24 k-points, 7 steps) to 1.8 min (80 atoms, 15 k-points, 9 steps) on 16 vCPUs (AMD EPYC), summing to 4.0 min.", "r²SCAN single point with band energies, 2 runs (40 atoms, 60 k-points, spin-polarised): 1.9 min (bands at 74 k-points) and 2.1 min (bands at 129 k-points) on 16 vCPUs (AMD EPYC).", "Together these used 5.0 vCPU-hours."]}}